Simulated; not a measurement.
{"formula": "MnGa2O4", "space_group": "C2/m", "property": "relaxed structure and formation energy", "method": {"name": "r²SCAN+U (U = 1.7 eV on Mn)", "program": "dft", "known_error": "On oxides and halides with a U in our tests, it missed measured formation enthalpies by 0.03 eV per atom and volumes by 1% on average. Its competing phases and elements may have used any of our builds. Put on one zero, their energies agreed within 0.13 meV per atom in nine of ten, but about one magnetic run in fifty ended in another state."}, "notes": ["A learned potential took the relaxation's first steps, and DFT finished it. No distortion of lower symmetry was looked for, except any that an order of spins or orbitals brings, so the crystal may be unstable against one.", "The hull is built from a list of measured and predicted phases of these elements, in the same method. Most of those were relaxed by a learned potential and then loosely by DFT, which in a few left the potential's cell as it was.", "The energies of the metals with a U, and of O₂, F₂ and Cl₂, each have a shift that is fitted to measured formation enthalpies.", "A label such as O1 counts that element's sites, in the structure's order.", "The formation energy is relative to Mn's fitted energy, α-Ga and O₂'s fitted energy.", "Its gap is called direct or indirect in the zone of the magnetic cell, which is twice as large as the crystal's primitive cell and folds its bands.", "In our tests on oxides of divalent Mn or Ni, the gap in r²SCAN with a U was mostly too narrow, by up to 1.8 eV.", "r²SCAN+U can choose the wrong magnetic order, or give one to a crystal that really has none."], "structure": {"cell": {"a": 11.183, "b": 2.985, "c": 5.005, "beta": 115.3}, "sites": [["Mn", "2a", 0, 0, 0], ["Ga", "4i", 0.2809, 0, 0.286], ["O", "4i", 0.1422, 0, 0.4578], ["O", "4i", 0.3522, 0, 0.0039]], "relaxed_in": "r²SCAN+U (U = 1.7 eV on Mn)", "before_relaxation": {"source": "a calculated one from the Alexandria database", "space_group": "C2/m", "cell": {"a": 11.25, "b": 3.046, "c": 5.061, "beta": 114.8}, "sites": [["Mn", "2a", 0, 0, 0], ["Ga", "4i", 0.2825, 0, 0.2883], ["O", "4i", 0.1422, 0, 0.458], ["O", "4i", 0.3538, 0, 0.0057]]}}, "values": {"formation_energy_eV_per_atom": -2.068, "energy_above_hull_meV_per_atom": 97, "band_gap_eV": 2.09, "gap_is_direct": false, "least_direct_gap_eV": 2.25, "density_g_per_cm3": 5.68, "volume_Å3_per_atom": 10.79, "magnetic_order": "antiferromagnetic", "kind_of_order_is_decided_in_this_method": true, "net_moment_μB_per_formula_unit": 0.0, "dimensions_of_bonding": 3, "is_polar": false, "nearest_neighbours_Å": {"Ga–O": 1.9, "Mn–O": 2.16}, "neighbours": {"Mn": "6 O (2 at 2.16 and 4 at 2.23 Å), 2 Ga at 2.84 Å and 2 Mn at 2.98 Å [MnO₆ octahedron, angles 78 to 102°]", "Ga": "6 O at 1.90 to 2.17 Å [GaO₆ octahedron, uneven bonds, angles 82 to 107°]", "O1": "3 Ga (2 at 1.92 and 1 at 2.07 Å) and 1 Mn at 2.16 Å", "O2": "3 Ga (1 at 1.90 and 2 at 2.17 Å) and 2 Mn at 2.23 Å"}, "shortest_distances_of_other_pairs_Å": {"Ga–Ga": 2.93}, "lowest_mixture_of_other_formulas": [{"formula": "Ga2O3", "space_group": "C2/m", "share_of_atoms": 0.714, "formation_energy_eV_per_atom": -2.176, "structure_is_from": "the Materials Project"}, {"formula": "MnO", "space_group": "Fm-3m", "share_of_atoms": 0.286, "formation_energy_eV_per_atom": -1.97, "structure_is_from": "the Materials Project"}], "energy_above_that_mixture_meV_per_atom": 49}, "notes_on_the_results": {"notes": ["Through its 6 O, Mn shares faces with 2 Ga, edges with 2 Mn, and corners with 12 Ga. Through its 6 O, Ga shares a face with 1 Mn, edges with 6 Ga, and corners with 6 Mn.", "The crystal lies 97 meV per atom above another structure of this formula, one built by analogy with a form of CoGa₂O₄, in space group Fd-3m. That structure has a formation energy of −2.165 eV per atom and 10.8 Å³ per atom, and is listed with 14 atoms in its primitive cell. On its own mesh of k-points, that structure's gap is 2.3 eV in r²SCAN+U (a full calculation may find another magnetic order, and a gap that differs by about 1 eV).", "Occupations of the d shells' natural orbitals, out of 1 for each spin, with U = 1.7 eV on Mn: Mn, majority 1.00 × 2, 0.99 × 3 and minority 0.09 × 2, 0.04, 0.02 × 2."]}, "run_times": {"relaxation_and_ground_state": ["The learned potential PET-OMat, first guess at the structure, which DFT may not use (7 atoms): 8 s on 4 vCPUs (AMD EPYC).", "r²SCAN+U single point, 10 runs (spin-polarised): from 8 s (7 atoms, 128 k-points, light settings) to 30 s (7 atoms, 512 k-points) on 4 vCPUs (Intel Xeon), summing to 2.2 min.", "r²SCAN+U single point, 2 runs (spin-polarised): 15 s (28 atoms, 60 k-points, light settings) and 20 s (14 atoms, 280 k-points) on 16 vCPUs (Intel Xeon).", "r²SCAN+U relaxation, 2 runs (spin-polarised, 6 steps): 15 s (7 atoms, 135 k-points) and 52 s (14 atoms, 280 k-points) on 16 vCPUs (Intel Xeon).", "r²SCAN+U single point with band energies, 3 runs (14 atoms, 280 k-points, spin-polarised): from 17 s (bands at 60 k-points) to 26 s (bands at 203 k-points) on 16 vCPUs (Intel Xeon), summing to 61 s.", "Together these used 53 vCPU-minutes."]}}